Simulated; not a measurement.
{"formula": "K2Ag4S3", "space_group": "C2/m", "property": "Seebeck coefficient against doping and temperature", "of": {"carriers": "holes"}, "method": {"name": "Boltzmann equation at a constant relaxation time, on r²SCAN's bands with spin–orbit coupling", "program": "The DFT code and BoltzTraP2 26.3.1", "known_error": "In our tests on 18 doped crystals with gaps under 1 eV in r²SCAN, it missed 76 measured coefficients by 24 μV/K in the median, and nine in ten by under 100. Our checks add no k-points between the lines that a note describes, so a value can occasionally be off by several times what they show, above all where many bands cross near an edge, as in a supercell."}, "notes": ["Each mass is that of one parabolic band with as many holes and the same conductivity or Seebeck coefficient. Those are of the holes alone, and count the undoped crystal's own among them.", "While one sign of carrier conducts, the coefficient depends on how the relaxation time changes with energy, and not on its length. The second set of values has scattering in proportion to the density of states, which in doped crystals missed measurements by more, nearly always falling short, and sometimes had the wrong sign.", "The highest power factor is sought among the dopings of 10¹⁷ to 10²¹ per cm³ that give the coefficient the carriers' own sign, and leave the Fermi level within 0.5 eV of the gap.", "Doping only moves the Fermi level in the static crystal's bands, which is crude at 10²¹ per cm³. Phonon drag and polarons are left out, and whether the crystal can be so doped or so heated isn't calculated.", "The remaining notes are on the crystal's structure and ground state.", "r²SCAN puts Cu's and Ag's filled d levels too high, so such a compound's gap is typically 0.6 to 1.1 eV too narrow, and can close."], "caution": "Some of these results are doubtful; see the notes after them.", "values": {"net_doping_per_cm3": [1e+18, 1e+19, 1e+20, 1e+21], "seebeck_coefficient_microvolt_per_K": {"300 K": [479, 285, 119, 27], "600 K": [202, 362, 184, 52], "900 K": [34, 214, 227, 79]}, "seebeck_coefficient_with_scattering_by_density_of_states_microvolt_per_K": {"300 K": [416, 224, 77, -15], "600 K": [-144, 275, 140, 2], "900 K": [-155, -32, 166, 20]}, "seebeck_coefficient_by_axis_microvolt_per_K": {"best conducting": {"300 K": [479, 285, 119, 31], "600 K": [334, 369, 188, 56], "900 K": [179, 301, 233, 83]}, "second": {"300 K": [492, 298, 125, null], "600 K": [-60, 338, 171, null], "900 K": [-192, null, 190, null]}, "third": {"300 K": [440, 245, 54, 39], "600 K": [-342, 185, 104, 64], "900 K": [-298, -276, 92, 102]}}, "conductivity_over_relaxation_time_1e18_per_ohm_m_s": {"300 K": [0.06, 0.59, 5.1, 28], "600 K": [0.11, 0.49, 4.5, 27], "900 K": [0.57, 0.68, 3.9, 26]}, "conductivity_over_relaxation_time_by_axis_1e18_per_ohm_m_s": {"best conducting": {"300 K": [0.15, 1.5, 13, 79], "600 K": [0.24, 1.3, 12, 76], "900 K": [1.1, 1.6, 10, 71]}, "second": {"300 K": [0.02, 0.2, 1.9, null], "600 K": [0.06, 0.18, 1.6, null], "900 K": [0.4, 0.33, 1.3, null]}, "third": {"300 K": [0.0054, 0.052, 0.32, 0.33], "600 K": [0.03, 0.031, 0.2, 0.35], "900 K": [0.21, 0.13, 0.14, 0.41]}}, "undoped_seebeck_coefficient_microvolt_per_K": {"300 K": -62, "600 K": -15, "900 K": 9}, "undoped_seebeck_coefficient_with_scattering_by_density_of_states_microvolt_per_K": {"300 K": -504, "600 K": -259, "900 K": -164}, "undoped_seebeck_coefficient_by_axis_microvolt_per_K": {"best conducting": {"300 K": 186, "600 K": 160, "900 K": 156}, "second": {"300 K": -428, "600 K": -256, "900 K": -208}, "third": {"300 K": -592, "600 K": -378, "900 K": -297}}, "undoped_conductivity_over_relaxation_time_1e18_per_ohm_m_s": {"300 K": 0.0011, "600 K": 0.1, "900 K": 0.57}, "undoped_conductivity_over_relaxation_time_by_axis_1e18_per_ohm_m_s": {"best conducting": {"300 K": 0.002, "600 K": 0.19, "900 K": 1.1}, "second": {"300 K": 0.0007, "600 K": 0.073, "900 K": 0.41}, "third": {"300 K": 0.00046, "600 K": 0.044, "900 K": 0.23}}, "undoped_carriers_of_each_sign_per_cm3": {"300 K": 7400000000000000.0, "600 K": 9.1e+17, "900 K": 6.3e+18}, "fermi_level_below_the_valence_band_top_eV": {"300 K": [-0.08, -0.02, 0.07, 0.31], "600 K": [-0.2, -0.1, 0.04, 0.3], "900 K": [-0.24, -0.18, -0.01, 0.28]}, "conductivity_mass_in_electron_masses": {"300 K": [0.47, 0.48, 0.55, 1.0], "600 K": [0.58, 0.59, 0.63, 1.0], "900 K": [0.69, 0.7, 0.73, 1.1]}, "seebeck_mass_in_electron_masses": {"300 K": [0.89, 0.9, 0.96, 0.91], "600 K": [0.91, 0.91, 0.9, 0.88], "900 K": [0.9, 0.9, 0.9, 0.91]}, "highest_power_factor_over_relaxation_time_1e10_W_per_m_K2_s": {"300 K": 7.4, "600 K": 15, "900 K": 23}, "doping_at_that_power_factor_per_cm3": {"300 K": 7e+19, "600 K": 1e+20, "900 K": 2e+20}, "seebeck_coefficient_at_that_power_factor_microvolt_per_K": {"300 K": 143, "600 K": 164, "900 K": 165}, "gap_of_these_bands_eV": 0.37}, "structure": {"cell": {"a": 17.573, "b": 4.265, "c": 11.586, "beta": 108.25}, "sites": [["K", "4i", 0.1679, 0, 0.3404], ["K", "4i", 0.3134, 0, 0.1587], ["Ag", "4i", 0.092, 0, 0.0111], ["Ag", "4i", 0.0888, 0, 0.5848], ["Ag", "4i", 0.4777, 0, 0.8677], ["Ag", "4i", 0.4868, 0, 0.6223], ["S", "4i", 0.0332, 0, 0.7753], ["S", "4i", 0.3378, 0, 0.886], ["S", "4i", 0.354, 0, 0.4595]], "relaxed_in": "r²SCAN", "starting_structure": "a measured one from the Crystallography Open Database"}, "ground_state": {"method": "r²SCAN", "program": "dft", "energy_above_hull_meV_per_atom": 0, "magnetic_order": "none"}, "notes_on_the_results": {"notes": ["The undoped crystal's own electrons and holes change the coefficient by 10 μV/K or more up to 10¹⁹ per cm³ at 600 K and up to 10¹⁹ at 900 K, and the second set's often at heavier doping and lower temperature too. Those values hang on the gap, and on giving electrons and holes the same relaxation time. r²SCAN usually makes a gap too narrow. HSE06 gives these bands a gap of 0.88 eV.", "The bands have a gap of 0.37 eV, against a gap of 0.38 eV without spin–orbit coupling.", "Within 0.3 eV of their top, the valence bands have maxima at Γ (one valley) and at the zone-boundary point k = (0, 0, 0.5) (one valley, 0.23 eV lower). Here k is in the reciprocal axes of the conventional cell. Valleys with a barrier of under 15 meV between them count as one. Where two bands cross, the interpolation can make the crossing look like a valley.", "The sums count the calculated bands' states within 1.2 eV of the band edges, with BoltzTraP2's limit on the Fermi function's argument (fd._FD_XMAX) set to 60. For the second set, our script finds the mean squared velocity at each energy in bins of 0.005 meV, on up to eight randomly shifted k-meshes.", "BoltzTraP2 interpolated the bands from 317 k-points that symmetry leaves distinct, and misses further points near the edges by about 1 meV. The crystal's lattice planes lie up to 11.0 Å apart, so each k-point near a band edge was put on a line of 12 across the zone, at right angles to those planes. As a check, the sums were repeated with lines of half as many, and with a Fourier series that is smoother from one line to the next, each time with other random shifts. That changes the given tables of Seebeck coefficients and conductivities by 5% or less, with a coefficient's size taken as at least 86 μV/K and at most 500. Any that it changes by over 5%, or doesn't give, is null, as is an axis's coefficient wherever its conductivity is. So is any mass or power factor that rests on one, or itself changes by over 10%, or whose best doping isn't settled.", "The undoped values hang on the gap, and the coefficient above all on the assumption that electrons and holes have the same relaxation time. At 900 K the two sets disagree even in its sign, so the bands alone don't settle it. At 300 K they hold only for a perfect crystal, since a real one's defects can outnumber so few carriers.", "The values without an axis are for grains of all orientations side by side. In so low a symmetry the axes are the conductivity's principal ones, which are found anew at each doping and temperature. It can conduct under 5% as well along the third as it does at best, so the coefficient there is of little use, and a few carriers of the other sign can set it."]}, "run_times": {"this_property": ["r²SCAN+SOC single point with band energies, 3 runs (18 atoms, 60 k-points): from 34 s (bands at 36 k-points) to 3.2 min (bands at 121 k-points) on 16 vCPUs (Intel Xeon), summing to 5.3 min.", "r²SCAN+SOC single point with band energies (18 atoms, 60 k-points, bands at 123 k-points): 3.3 min on 16 vCPUs (Intel Xeon).", "BoltzTraP2, band interpolation and Boltzmann transport, 3 runs (18 atoms, 11 bands): from 5 s (263 irreducible k-points) to 6 s (317 irreducible k-points) on 4 vCPUs (AMD EPYC), summing to 17 s.", "BoltzTraP2, band interpolation and search for valleys (18 atoms, 11 bands, 200 irreducible k-points): 2 s on 4 vCPUs (Intel Xeon).", "Together these used 2.3 vCPU-hours."]}}